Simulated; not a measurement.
{"formula": "C8H8O", "space_group": "P2_1/c", "property": "Bader charges", "method": {"name": "r²SCAN+rVV10, with Bader's analysis of the density", "program": "our DFT code", "known_error": "In our tests on over 100 crystals, our DFT code's and VASP's mean charges of an element differed by 0.01 e in the median, and by about 0.3 e at most, in perchlorates, where our DFT code's match a calculation with all the electrons."}, "notes": ["Sites are numbered by element in the order of the structure's list, and are given only where an element's atoms differ by 0.05 e or more.", "A Bader charge is not an oxidation state: in a salt it's usually smaller, and in an alloy it also counts how the atoms share the space.", "Our own script averages the atoms' charges, and gives any maximum of the density on a bond between two like atoms of a non-metal or metalloid to those atoms.", "The remaining notes are on the crystal's structure and ground state.", "In a crystal of molecules, the gap in r²SCAN+rVV10 was typically 35 to 45% narrower than by G₀W₀ in our tests."], "values": {"mean_charges_e": {"C": 0.08, "H": 0.07, "O": -1.21}, "charges_of_unlike_sites_e": {"C1": -0.05, "C2": -0.05, "C3": 1.0, "C4": -0.05, "C5": -0.08, "C6": -0.03, "C7": -0.03, "C8": -0.06, "H1": 0.06, "H2": 0.1, "H3": 0.06, "H4": 0.09, "H5": 0.06, "H6": 0.04, "H7": 0.05, "H8": 0.1}, "mean_basin_volumes_Å3": {"C": 10.7, "H": 6.4, "O": 17.4}}, "structure": {"cell": {"a": 8.498, "b": 8.535, "c": 9.062, "beta": 110.51}, "sites": [["C", "4e", 0.0465, 0.1792, 0.1262], ["C", "4e", 0.113, 0.0517, 0.2255], ["C", "4e", 0.1375, 0.7013, 0.4547], ["C", "4e", 0.1556, 0.2087, 0.6027], ["C", "4e", 0.2562, 0.5897, 0.4198], ["C", "4e", 0.2857, 0.0366, 0.2992], ["C", "4e", 0.3276, 0.224, 0.677], ["C", "4e", 0.3934, 0.1485, 0.2753], ["H", "4e", 0.0301, 0.5355, 0.7457], ["H", "4e", 0.1036, 0.1092, 0.5271], ["H", "4e", 0.2301, 0.0315, 0.9428], ["H", "4e", 0.2402, 0.5972, 0.2948], ["H", "4e", 0.3354, 0.5623, 0.8767], ["H", "4e", 0.385, 0.6191, 0.4917], ["H", "4e", 0.4111, 0.1361, 0.6589], ["H", "4e", 0.4715, 0.6384, 0.1667], ["O", "4e", 0.1897, 0.6878, 0.0445]], "relaxed_in": "r²SCAN+rVV10", "starting_structure": "a measured one from the Crystallography Open Database"}, "ground_state": {"method": "r²SCAN+rVV10", "program": "our DFT code", "energy_above_hull_meV_per_atom": 159, "magnetic_order": "none"}, "notes_on_the_results": {"notes": ["The remaining notes are on the crystal's structure and ground state.", "Its volume ends 6% smaller than in the measured structure from which it began. The calculation leaves out thermal and zero-point expansion."]}, "run_times": {"this_property": ["Our DFT code, r²SCAN+rVV10 single point with Bader charges (68 atoms, 72 k-points): 19 s on 16 vCPUs (AMD EPYC)."]}}